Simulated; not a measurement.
{"formula": "Mg2Pd3Au4", "space_group": "C2/m", "property": "optical response and colour of a metal", "method": {"name": "r²SCAN", "program": "dft", "known_error": "In our tests on 21 metals, its reflectance near 633 nm missed the measured one by 4 percentage points in the median, but by 19 to 28 in copper, TiN and AuAl₂, and in an earlier test by 38 in VN."}, "notes": ["The spectrum is that of independent particles, without local fields or spin–orbit coupling. The free electrons' damping isn't calculated, but taken as 0.1 eV. The transitions between bands are smeared by 0.1 eV, and their lifetimes, which would smooth peaks and dips, are left out.", "A reflectance is a flat surface's at normal incidence, and the colour is that of its mirror reflection in daylight. They and ε are means over polarisations. The film is free-standing and has that mean ε, and the sunlight is AM1.5G. The sphere is far smaller than the wavelength, and a value for a range is a mean over photon energy.", "r²SCAN puts the filled d bands of Au too high, so any transitions from them begin too low, in a true metal by some tenths of an eV.", "The lowest plasmon is taken as the first energy at which ε₁ rises through zero with an ε₂ under 2, or under 5 if that zero is sharp."], "values": {"unscreened_plasma_energy_of_free_electrons_eV": 5.82, "least_unscreened_plasma_energy_over_polarisations_eV": 5.4, "polarisation_of_plasmon_and_onset": "in the direction in which the crystal conducts best", "lowest_plasmon_eV": null, "interband_onset_eV": null, "reflectance_percent": {"450 nm": 51, "550 nm": 57, "633 nm": 61, "650 nm": 62}, "permittivity_at_633_nm": {"ε1": -7.2, "ε2": 14}, "interband_ε2": {"0.5 eV": 91, "0.75 eV": 43, "1 eV": 26, "1.25 eV": 17, "1.5 eV": 14, "2 eV": 13, "3 eV": 9.5, "5 eV": 5.1}, "plasmonic_quality_−ε1/ε2_at_633_nm": 0.51, "colour_CIELAB": {"L*": 80, "a*": 1, "b*": 6, "C*": 6}, "sunlight_absorbed_by_an_opaque_piece_percent": 32, "daylight_through_a_10_nm_film_percent": 32, "width_of_hyperbolic_range_eV": 0.0, "absorption_of_a_small_sphere_in_water_um2_per_um3": {"400 to 700 nm": 23, "700 to 1350 nm": 5.1}, "mean_interband_ε2_from_800_to_2500_nm": 33}, "structure": {"cell": {"a": 12.259, "b": 3.976, "c": 6.376, "beta": 108.76}, "sites": [["Mg", "4i", 0.3454, 0, 0.0058], ["Pd", "2a", 0, 0, 0], ["Pd", "4i", 0.1144, 0, 0.6757], ["Au", "4i", 0.2224, 0, 0.3169], ["Au", "4i", 0.4445, 0, 0.6651]], "relaxed_in": "r²SCAN", "starting_structure": "a calculated one from the Alexandria database"}, "ground_state": {"method": "r²SCAN", "program": "dft", "energy_above_hull_meV_per_atom": 64, "magnetic_order": "none"}, "notes_on_the_results": {"notes": ["The free electrons' plasma energy is 5.82 eV (6.0 along b, 6.0 nearly perpendicular to the bc plane and 5.4 at 7° from c). The plasmon is given for light polarised in the direction in which the crystal conducts best. That polarisation's ε₁ first rises through zero at 7.44 eV, but with an ε₂ of 2.8 that is too damped to count as a plasmon. With such a loss a zero counts only if its width is under a fifth of its energy, and this one's width is more than that energy. That polarisation has no plasmon up to 24 eV.", "For light polarised in the direction in which the crystal conducts best, the ε₂ of the transitions between bands is already over 1 at 0.3 eV, the lowest energy that is looked at, so no onset is given.", "At 633 nm, depending on the polarisation, the reflectance runs from 57 to 64%, a contrast of 7 points.", "The absorption of a small sphere of it in water has no strong, clear peak between 0.5 and 5 eV, but rises to 87 μm² per μm³ by 5 eV. The sphere's plasmon needs ε₁ near −3.5 and a small ε₂.", "From 6.95 eV to 7.79 eV, ε₁ is negative for one polarisation and positive for another. But to count as hyperbolic it has to be larger in size than ε₂ in both, and no such range is 0.05 eV wide. Within that stretch it comes nearest at 7.48 eV, where ε is −0.12 + 2.9i nearly perpendicular to the bc plane and 0.13 + 3.3i at 7° from c."]}, "run_times": {"this_property": ["r²SCAN single point with independent-particle optics (9 atoms, 432 k-points, 137 bands, k·p interpolation between the k-points): 3.8 min on 4 vCPUs (Intel Xeon)."]}}